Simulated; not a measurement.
{"material": "amorphous Hf₅₉Zr₄₁ oxynitride with 39% N", "family": "amorphous high-κ oxides", "design": {"base": "Hf", "second": "Zr", "second_percent": 41, "third": null, "third_percent": 0, "fourth": null, "fourth_percent": 0, "nitrogen": 39}, "nominal_atomic_percent": {"Hf": 22.07, "N": 24.41, "O": 38.18, "Zr": 15.33}, "method": "The learned potential PET-MAD-S 1.6 cooled 6 melts of about 98 atoms (starting temperature 4300 to 4500 K) at 97 to 850 K/ps, with its pressure corrected to DFT's, to 45% of their starting temperature, and then to 300 K in a few ps. r²SCAN+rVV10 then relaxed each glass's atoms and volume at 0 K. Springs kept the hot anions from pairing. So fast a quench leaves more disorder than a real glass has, and the composition may really crystallise or unmix. VASP then calculated the cells in r²SCAN+rVV10 at one k-point, without spin. A learned potential proposes how the ions follow a strain or a field, and directions in which it slides are pinned. That can leave one cell's modulus a fifth too high. The moduli are Voigt's averages, an upper bound. Neighbours are counted within 1.32 times the cation's usual distance to its three nearest anions, and their means are over the cations. The mean bond length averages each kind of bond's median. The formation energy is from the elements' crystals and molecules, with no correction. The electrons' responses are plain r²SCAN's. The spectrum is of independent electrons on a finer mesh, with the empty bands raised by HSE06's shift. Tauc's line is fitted where α is 30,000 to 200,000 per cm, and no gap is given where it ends well below the cells' lowest transitions. The index is at 633 nm, from ε∞ in a finite field, with that spectrum's dispersion.", "check_against_measurements": {"summary": "Against measurements on dense films and bulk glasses of oxides and oxynitrides, this method's mean error, and its root-mean-square error in a change, were: density 1% low and 5% (45 cases); Young's modulus 18% low and 21% (29 cases); index 1% high and 3% (34 cases); dielectric constant κ 3% low and 37% (76 cases); Tauc gap 13% low and 23% (31 cases, and 1 with no value). Over amorphous materials of all sorts, they were 1% high and 2% for 50 bond lengths, and 1% high and 13% for 53 coordination numbers. No formation energy or thermal conductivity was compared.", "properties": {"density": {"bar": "met", "least_change_taken_as_resolved": "12%"}, "Young's modulus": {"bar": "missed, with an error in a change of 21% (23% among films), against a bar of 11% and 64% for predicting no change", "least_change_taken_as_resolved": "26%"}, "refractive index": {"bar": "missed, with an error in a change of 4.1% among films, against a bar of 3.5% and 19% for predicting no change", "least_change_taken_as_resolved": "7%"}, "dielectric constant κ": {"bar": "missed, with an error in a change of 37% (45% among films), against a bar of 15% and 90% for predicting no change", "least_change_taken_as_resolved": "57%"}, "Tauc gap": {"bar": "missed, with an error in a change of 23%, against a bar of 9% and 39% for predicting no change", "least_change_taken_as_resolved": "26%"}, "mean bond length": {"bar": "missed, with an error in a change of 2.7% among films, against a bar of 2% and 22% for predicting no change", "least_change_taken_as_resolved": "4%"}, "mean coordination number": {"bar": "missed, with an error in a change of 13% (15% among films), against a bar of 10% and 69% for predicting no change", "least_change_taken_as_resolved": "17%"}}}, "known_limit": "In the comparison with measurements, five of nine films with much La or Zr had a calculated κ of 1.6 to 1.8 times the measured one, though two of LaLuO₃ had a third too little. So a rise in κ that comes from adding either may not be real.", "density_g_per_cm3": {"mean": 8.08, "standard_error": 0.081, "cells": 6}, "youngs_modulus_gpa": {"mean": 157.822, "standard_error": 8.002, "cells": 6}, "refractive_index": {"mean": 2.44, "standard_error": 0.01, "cells": 4}, "static_dielectric_constant": {"mean": 24.142, "standard_error": 0.868, "cells": 4}, "tauc_gap_ev": {"mean": 3.335, "standard_error": 0.073, "cells": 4}, "mean_coordination": {"mean": 6.018, "standard_error": 0.057, "cells": 6}, "mean_bond_length_angstrom": {"mean": 2.143, "standard_error": 0.005, "cells": 6}, "formation_energy_ev_per_atom": {"mean": -2.871, "standard_error": 0.012, "cells": 6}, "neighbours": {"Hf": {"N": {"number": 2.626, "median_distance_angstrom": 2.137}, "O": {"number": 3.351, "median_distance_angstrom": 2.12}}, "N": {"Hf": {"number": 2.389, "median_distance_angstrom": 2.137}, "Zr": {"number": 1.562, "median_distance_angstrom": 2.177}}, "O": {"Hf": {"number": 1.942, "median_distance_angstrom": 2.12}, "Zr": {"number": 1.425, "median_distance_angstrom": 2.155}}, "Zr": {"N": {"number": 2.5, "median_distance_angstrom": 2.177}, "O": {"number": 3.578, "median_distance_angstrom": 2.155}}}, "spectrum": {"note": "Near and below the gap it includes the defect states that so fast a quench leaves.", "photon_energy_ev": [2.3, 2.8, 3.3, 3.8, 4.3, 4.8, 5.3, 5.8, 6.3], "epsilon_2": [0.0, 0.0, 0.035, 0.507, 1.786, 3.251, 4.394, 5.252, 5.909]}, "notes_on_the_results": {"remarks": ["2 of the 6 melts showed Bragg peaks at first, and ended amorphous only when cooled again, faster.", "HSE06's highest filled and lowest empty levels at Γ, which may be a defect's, lie 3.55, 2.88, 3.23, 3.50 eV apart in the cells. It puts the six levels on each side of the gap 0.83 eV further apart, on average, than r²SCAN does.", "Tauc's line is fitted to the cells' mean r²SCAN spectrum of independent electrons, raised by that much, where α is 30,000 to 200,000 cm⁻¹. α first reaches 10,000 cm⁻¹ at 3.55 eV and 100,000 cm⁻¹ at 4.20 eV.", "The cells' own indices are 2.436, 2.467, 2.420, 2.438, and those cells' mean density is 8.062 g/cm³."]}, "run_times": ["melt and quench on the learned potential PET-MAD-S 1.6 (with VASP's single points, to correct its pressure), 6 runs (96 to 99 atoms): 4,544 to 10,945 s each on 4 vCPUs (AMD EPYC).", "r²SCAN+rVV10 relaxation in VASP, 6 runs (96 to 99 atoms): 366 to 1,463 s each on 16 vCPUs (AMD EPYC, Intel Xeon).", "r²SCAN response to a field in VASP, 4 runs (96 to 99 atoms): 1,810 to 2,724 s each on 16 vCPUs (AMD EPYC).", "r²SCAN+rVV10 force constants in VASP, 4 runs (96 to 99 atoms): 843 to 1,056 s each on 16 vCPUs (AMD EPYC, Intel Xeon).", "r²SCAN+rVV10 elastic constants in VASP, 6 runs (96 to 99 atoms): 969 to 1,775 s each on 16 vCPUs (AMD EPYC, Intel Xeon).", "HSE06 levels in VASP, 4 runs (96 to 99 atoms): 244 to 352 s each on 16 vCPUs (AMD EPYC, Intel Xeon).", "r²SCAN optical spectrum in VASP, 4 runs (96 to 99 atoms): 443 to 992 s each on 16 vCPUs (AMD EPYC)."]}